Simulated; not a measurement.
{"formula": "KP5", "space_group": "Pmc2_1", "property": "refractive index and optical absorption", "method": {"name": "r²SCAN+rVV10 by independent particles, moved to HSE06's gap, without excitons, local fields, phonons or spin–orbit coupling", "program": "dft", "known_error": "In our tests on 54 crystals with direct gaps over 1.2 eV, it missed the refractive index measured below the gap by 3% on average, while Abbe numbers were about a quarter too high, and absorption near the edge was often only half the measured."}, "notes": ["The onsets share the error of HSE06's gap. In our tests on 150 semiconductors to which it gave 1 to 4 eV, HSE06 missed the measured gap by 0.3 eV on average, and was up to about 1 eV too narrow in ionic ones.", "Coordinates of k are in the reciprocal axes of the conventional cell.", "The remaining notes are on the crystal's structure and ground state.", "The gap in r²SCAN+rVV10 is typically 20 to 30% too narrow, by our tests."], "caution": "Some of these results are doubtful; see the notes after them.", "structure": {"cell": {"a": 6.528, "b": 7.056, "c": 12.475}, "sites": [["K", "2a", 0, 0.0116, 0], ["K", "2b", 0.5, 0.1822, 0.1595], ["P", "2a", 0, 0.3438, 0.2031], ["P", "2a", 0, 0.3802, 0.3737], ["P", "2a", 0, 0.3584, 0.6647], ["P", "2b", 0.5, 0.189, 0.5211], ["P", "2b", 0.5, 0.3825, 0.3882], ["P", "2b", 0.5, 0.3665, 0.6651], ["P", "4c", 0.2442, 0.4123, 0.9132], ["P", "4c", 0.2492, 0.2333, 0.7618]], "relaxed_in": "r²SCAN+rVV10", "starting_structure": "a guess, made by putting other elements into another crystal's structure, and relaxing or resizing it with learned potentials"}, "values": {"refractive_index_at_long_wavelengths": 2.72, "electronic_permittivity": 7.39, "refractive_index_at_589_nm": 3.15, "refractive_index_at_589_nm_by_polarisation": {"along a": 3.17, "along b": 2.75, "along c": 3.5}, "birefringence_at_long_wavelengths": 0.327, "birefringence_at_589_nm": 0.749, "abbe_number": null, "onset_of_direct_absorption_at_1_per_μm_eV": 2.03, "onset_above_band_gap_eV": 0.08, "onset_of_direct_absorption_at_10_per_μm_eV": 2.7, "direct_absorption_at_589_nm_per_μm": 2.5, "efficiency_of_an_ideal_solar_cell_0.5_μm_thick_by_direct_absorption_percent": 21.0}, "ground_state": {"method": "r²SCAN+rVV10", "program": "dft", "energy_above_hull_meV_per_atom": 0, "magnetic_order": "none"}, "notes_on_the_results": {"notes": ["Every transition is moved up by 0.50 eV, which makes the least direct gap 2.00 eV, as in HSE06. The band gap in HSE06 is 1.95 eV, and without phonons nothing is absorbed between the two.", "The transition across r²SCAN+rVV10's least direct gap, at the zone-boundary point k = (0.5, 0, 0), is weak: its Kane energy 2|p|²/m is 0.58 eV, as a mean over polarisations (0.00 along a, 0.00 along b and 1.7 along c). The first transition at that point whose mean Kane energy is 1 eV or more lies 0.92 eV higher.", "Some polarisation reaches 1 per μm at 2.00 eV, and at 2.36 eV all of them do, a spread of 0.36 eV. By axis, it is first reached at 2.28 eV along a, 2.36 eV along b and 2.00 eV along c.", "Up to 9 eV, the mean ε₂, smoothed by 0.1 eV, has a peak of 13 at 5.6 eV.", "Light of 589 nm lies above the direct gap, so the index there is the real part of a complex one, which we haven't tested and which can change fast with the wavelength. The mean index rises by 0.2384 from 656 to 486 nm, for an Abbe number of 9.0, which doesn't count, since the crystal absorbs at or near those wavelengths.", "Sunlight (AM1.5G) offers 15.7 mA/cm² above the band gap of 1.95 eV, of which a film 500 nm thick on a mirror, with no reflection at its front, absorbs 13.8 by direct transitions. With only the radiative loss of a perfect absorber with that gap, a film's efficiency would be 21.0%.", "The remaining notes are on the crystal's structure and ground state.", "Only estimates put some other structures of this formula higher, so one may still be lower. They rest partly on a stored DFT result in the DFT code's r²SCAN, shifted by a fit to the scale of the DFT code's r²SCAN+rVV10, and partly on a structure that a learned potential relaxed, and DFT didn't."]}, "run_times": {"this_property": ["HSE06 single point with band energies (24 atoms, 32 k-points, bands at 1 k-point): 39 s on 32 vCPUs (Intel Xeon).", "r²SCAN+rVV10 single point with independent-particle optics (24 atoms, 36 k-points, 18-point k-mesh for the optics, 174 bands, k·p interpolation between the k-points): 82 s on 4 vCPUs (Intel Xeon).", "r²SCAN+rVV10 single point with independent-particle optics (24 atoms, 36 k-points, 1 k-point for the optics, 41 empty bands): 13 s on 16 vCPUs (AMD EPYC).", "Together these used 30 vCPU-minutes."]}}